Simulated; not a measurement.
{"formula": "C13H11ClN2O2", "space_group": "P-1", "property": "electric field gradients and quadrupole couplings", "method": {"name": "r²SCAN+rVV10", "program": "dft", "known_error": "In our tests on 74 crystals, 83 quadrupole couplings of various elements lay typically 10% from the measured ones, and within 25% four times in five, though small ones can be far off."}, "notes": ["The gradients are for atoms at rest. Vzz is the tensor's principal value of largest size. A coupling is the size of eQVzz/h, for the isotope's tabulated quadrupole moment Q (Stone, IAEA, INDC(NDS)-0833, 2021). A site's number counts its element's sites in the structure's order.", "Our tests had no ²H, and no ¹⁴N in a molecule. Where water or a CH₃, NH₃ or NH₄ group turns, a measured coupling is an average, and can be far smaller.", "The remaining notes are on the crystal's structure and ground state.", "A measured crystal that otherwise matches it is reported with a distortion to a lower symmetry, which the calculated one lacks."], "caution": "Some of these results are doubtful; see the notes after them.", "values": {"sites": {"C1": {"Vzz_1e21_V_per_m2": -3.65, "asymmetry": 0.82}, "C2": {"Vzz_1e21_V_per_m2": -3.14, "asymmetry": 0.68}, "C3": {"Vzz_1e21_V_per_m2": 3.56, "asymmetry": 0.08}, "C4": {"Vzz_1e21_V_per_m2": 2.84, "asymmetry": 0.18}, "C5": {"Vzz_1e21_V_per_m2": -3.36, "asymmetry": 0.82}, "C6": {"Vzz_1e21_V_per_m2": 2.93, "asymmetry": 0.1}, "C7": {"Vzz_1e21_V_per_m2": 3.44, "asymmetry": 0.21}, "C8": {"Vzz_1e21_V_per_m2": 3.33, "asymmetry": 0.27}, "C9": {"Vzz_1e21_V_per_m2": 2.91, "asymmetry": 0.07}, "C10": {"Vzz_1e21_V_per_m2": 2.84, "asymmetry": 0.12}, "C11": {"Vzz_1e21_V_per_m2": 3.82, "asymmetry": 0.12}, "C12": {"Vzz_1e21_V_per_m2": 3.46, "asymmetry": 0.44}, "C13": {"Vzz_1e21_V_per_m2": 2.56, "asymmetry": 0.57}, "H1": {"Vzz_1e21_V_per_m2": 2.6, "asymmetry": 0.08, "isotope": "2H", "quadrupole_coupling_size_MHz": 0.18, "highest_NQR_line_MHz": 0.138}, "H2": {"Vzz_1e21_V_per_m2": 2.79, "asymmetry": 0.06, "isotope": "2H", "quadrupole_coupling_size_MHz": 0.193, "highest_NQR_line_MHz": 0.147}, "H3": {"Vzz_1e21_V_per_m2": 2.8, "asymmetry": 0.07, "isotope": "2H", "quadrupole_coupling_size_MHz": 0.193, "highest_NQR_line_MHz": 0.148}, "H4": {"Vzz_1e21_V_per_m2": 2.8, "asymmetry": 0.06, "isotope": "2H", "quadrupole_coupling_size_MHz": 0.193, "highest_NQR_line_MHz": 0.148}, "H5": {"Vzz_1e21_V_per_m2": 2.89, "asymmetry": 0.05, "isotope": "2H", "quadrupole_coupling_size_MHz": 0.2, "highest_NQR_line_MHz": 0.152}, "H6": {"Vzz_1e21_V_per_m2": 2.75, "asymmetry": 0.06, "isotope": "2H", "quadrupole_coupling_size_MHz": 0.19, "highest_NQR_line_MHz": 0.146}, "H7": {"Vzz_1e21_V_per_m2": 2.31, "asymmetry": 0.15, "isotope": "2H", "quadrupole_coupling_size_MHz": 0.16, "highest_NQR_line_MHz": 0.126}, "H8": {"Vzz_1e21_V_per_m2": 2.89, "asymmetry": 0.07, "isotope": "2H", "quadrupole_coupling_size_MHz": 0.2, "highest_NQR_line_MHz": 0.153}, "H9": {"Vzz_1e21_V_per_m2": 2.82, "asymmetry": 0.04, "isotope": "2H", "quadrupole_coupling_size_MHz": 0.195, "highest_NQR_line_MHz": 0.148}, "H10": {"Vzz_1e21_V_per_m2": 2.8, "asymmetry": 0.09, "isotope": "2H", "quadrupole_coupling_size_MHz": 0.194, "highest_NQR_line_MHz": 0.15}, "H11": {"Vzz_1e21_V_per_m2": 2.64, "asymmetry": 0.09, "isotope": "2H", "quadrupole_coupling_size_MHz": 0.182, "highest_NQR_line_MHz": 0.141}, "O1": {"Vzz_1e21_V_per_m2": -22.3, "asymmetry": 0.65, "isotope": "17O", "quadrupole_coupling_size_MHz": 13.8, "highest_NQR_line_MHz": 3.87}, "O2": {"Vzz_1e21_V_per_m2": -22.1, "asymmetry": 0.66, "isotope": "17O", "quadrupole_coupling_size_MHz": 13.7, "highest_NQR_line_MHz": 3.83}, "N1": {"Vzz_1e21_V_per_m2": -2.53, "asymmetry": 0.1, "isotope": "14N", "quadrupole_coupling_size_MHz": 1.25, "highest_NQR_line_MHz": 0.969}, "N2": {"Vzz_1e21_V_per_m2": 2.11, "asymmetry": 0.12, "isotope": "14N", "quadrupole_coupling_size_MHz": 1.04, "highest_NQR_line_MHz": 0.813}, "Cl": {"Vzz_1e21_V_per_m2": 2.77, "asymmetry": 0.41, "Vzz_axis": "towards a neighbouring H", "isotope": "35Cl", "quadrupole_coupling_size_MHz": 5.48, "highest_NQR_line_MHz": 2.81}}}, "structure": {"cell": {"a": 4.682, "b": 8.23, "c": 15.82, "alpha": 75.84, "beta": 85.07, "gamma": 80.47}, "sites": [["C", "2i", 0.0067, 0.1387, 0.384], ["C", "2i", 0.0436, 0.8977, 0.1263], ["C", "2i", 0.0599, 0.4178, 0.8801], ["C", "2i", 0.1014, 0.4655, 0.3718], ["C", "2i", 0.1019, 0.6068, 0.5698], ["C", "2i", 0.1423, 0.6609, 0.0617], ["C", "2i", 0.1602, 0.1772, 0.8149], ["C", "2i", 0.1989, 0.82, 0.0644], ["C", "2i", 0.2137, 0.2052, 0.3244], ["C", "2i", 0.2147, 0.3379, 0.8174], ["C", "2i", 0.2656, 0.3714, 0.3164], ["C", "2i", 0.4276, 0.4124, 0.754], ["C", "2i", 0.4795, 0.439, 0.2514], ["H", "2i", 0.0469, 0.9878, 0.6076], ["H", "2i", 0.0923, 0.5445, 0.8815], ["H", "2i", 0.1231, 0.5958, 0.3687], ["H", "2i", 0.2394, 0.5395, 0.5271], ["H", "2i", 0.2605, 0.5974, 0.0139], ["H", "2i", 0.2712, 0.1144, 0.7659], ["H", "2i", 0.3031, 0.8117, 0.5182], ["H", "2i", 0.3394, 0.1264, 0.2847], ["H", "2i", 0.3576, 0.8822, 0.0199], ["H", "2i", 0.4337, 0.6398, 0.7934], ["H", "2i", 0.4894, 0.6622, 0.2933], ["O", "2i", 0.0902, 0.8508, 0.8312], ["O", "2i", 0.3106, 0.1199, 0.0914], ["N", "2i", 0.0922, 0.0669, 0.1291], ["N", "2i", 0.1459, 0.7657, 0.5653], ["Cl", "2i", 0.4117, 0.1881, 0.5862]], "relaxed_in": "r²SCAN+rVV10", "starting_structure": "a measured one from the Crystallography Open Database"}, "ground_state": {"method": "r²SCAN+rVV10", "program": "dft", "energy_above_hull_meV_per_atom": 335, "magnetic_order": "none"}, "notes_on_the_results": {"notes": ["By Löwdin's projections, Cl's p orbital along the axis of Vzz holds 1.86 electrons, and the two across it 1.94 each on average. These counts move charge from anions to cations, so they compare only between sites with like neighbours, and to about 0.03 electron. In our tests an imbalance of under 0.2 electron followed the gradient poorly.", "Where the asymmetry is near 1, Vzz's sign and axis say little.", "The remaining notes are on the crystal's structure and ground state.", "The crystal's relaxation began in space group P1 with 58 atoms in the primitive cell, and ended within 0.03 Å of the higher symmetry of space group P-1.", "In our tests on crystals of molecules, so narrow a gap in r²SCAN+rVV10 was typically 25 to 40% narrower than HSE06's, which may itself be too narrow."]}, "run_times": {"this_property": ["r²SCAN+rVV10 single point with electric field gradients (58 atoms, 80 k-points): 49 s on 16 vCPUs (Intel Xeon).", "r²SCAN+rVV10 single point (58 atoms, 80 k-points): 30 s on 16 vCPUs (AMD EPYC).", "Together these used 21 vCPU-minutes."]}}